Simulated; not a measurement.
{"formula": "Bi2Se3", "space_group": "R-3m", "property": "a dopant's or impurity's charge states, levels and formation energy", "of": {"defect": "Ge on Se's site", "site": ["Se", "6c", 0, 0, 0.2143]}, "series": ["Guests on Se's site in Bi2Se3 (R-3m)", "Ge on Se's site in different crystals"], "results": {"r²SCAN+rVV10": {"method": {"name": "r²SCAN+rVV10 supercell at one k-point, searched from several starting structures in PBEsol, corrected for its size, and set against HSE06's band edges, with the energies of the states that are stable or nearly so from a larger supercell of 95 atoms at four k-points", "program": "VASP 6.6.1 for the supercells and the alignment of the band edges, and our DFT code for the host's permittivities, gap in HSE06 and competing phases, with our own scripts for the search, the relaxations and the size correction", "known_error": "As it's run here, against 16 measured levels of s and p elements on a site (12 in Si or Ge), this method was 0.09 eV off on average, or 7% of the gap (34% at worst), where guessing mid-gap is 31% off. That passed our mark. It gave no value for 2 more. For impurities of all sorts it missed our pass mark in Ge, since it lacked over a fifth of the levels and it often mistook the change from one guest to another: 29 levels were 24% of the gap off on average, and mostly too high. The tests of the method as it's run here weren't blind: the calculation, and our rules for which values count, were refined after results on those cases had been seen, though nothing was fitted to them. Formation energies were checked only for 8 interstitial 3d metals in Si, and were 0.43 eV (16%) from measured ones on average, and mostly too low.", "formation_energies": "They are VASP's, all lowered by 0.07 eV, which is our DFT code's difference from it on single points at a charge of +4, each with its own elements. That is because VASP's PAW files here are lighter."}, "values": {"host_band_gap_in_HSE06_eV": 0.81, "stable_charges": null, "transition_levels": [{"charges": "+4/+3", "above_valence_band_eV": 0.44, "below_conduction_band_eV": 0.37}, {"charges": "+3/+2", "above_valence_band_eV": null, "below_conduction_band_eV": null}, {"charges": "+2/0", "above_valence_band_eV": null, "below_conduction_band_eV": null}, {"charges": "0/-1", "above_valence_band_eV": 0.57}, {"charges": "-1/-2", "above_valence_band_eV": 0.67, "below_conduction_band_eV": 0.14}], "formation_energy_with_fermi_level_at_valence_band_top_eV": {"+4": -0.31, "+3": 0.13, "+2": null, "+1": 1.46, "0": 1.52, "-1": 2.09, "-2": 2.75}, "formation_energy_with_fermi_level_in_mid_gap_eV": null, "growth_for_these_energies": {"favours_the_defect": "most", "chemical_potentials_from_elements_at_0_K_eV": {"Ge": 0.0, "Se": -0.73}, "in_equilibrium_with": ["elemental Bi", "elemental Ge"]}, "unpaired_electrons": {"+4": 0, "+3": 1, "+2": 0, "0": 0, "-1": 1, "-2": 0}, "capture_of_a_carrier": {"check_of_the_relaxation_energy": {"method": "r²SCAN+rVV10 in VASP, on its own structures, corrected for each cell's size", "in_the_first_supercell_at_one_k_point_eV": 0.28, "in_95_atoms_with_four_k_points_eV": 0.28}, "charge_before": 3, "captures": "hole", "zero_phonon_line_eV": 0.44, "relaxation_energy_eV": 0.28, "mean_phonon_energy_meV": null, "huang_rhys_factor": null, "classical_barrier_to_nonradiative_capture_eV": null, "emission_peak_if_radiative_eV": null, "emission_width_at_300_K_eV": null}}, "bader_charges": {"method": "Bader's partition of r²SCAN+rVV10's density in our DFT code, on VASP's structures and spins, in units of e. They are usually much smaller than formal charges.", "by_the_cell's_charge": {"+4": {"guest": 0.65, "atom_that_it_replaces": -0.66, "nearest_neighbours": [{"element": "Se", "count": 3, "mean_charge": -0.65, "in_the_perfect_crystal": -0.66}]}, "+3": {"guest": 0.61, "atom_that_it_replaces": -0.66, "nearest_neighbours": [{"element": "Se", "count": 3, "mean_charge": -0.66, "in_the_perfect_crystal": -0.66}]}, "0": {"guest": 0.03, "atom_that_it_replaces": -0.66, "nearest_neighbours": [{"element": "Bi", "count": 2, "mean_charge": 0.74, "in_the_perfect_crystal": 1.11}, {"element": "Se", "count": 1, "mean_charge": -0.65, "in_the_perfect_crystal": -0.66}]}, "−1": {"guest": -0.11, "atom_that_it_replaces": -0.66, "nearest_neighbours": [{"element": "Bi", "count": 3, "mean_charge": 0.77, "in_the_perfect_crystal": 1.11}, {"element": "Se", "count": 3, "mean_charge": -0.69, "in_the_perfect_crystal": -0.66}]}, "−2": {"guest": -0.15, "atom_that_it_replaces": -0.66, "nearest_neighbours": [{"element": "Bi", "count": 3, "mean_charge": 0.69, "in_the_perfect_crystal": 1.11}, {"element": "Se", "count": 3, "mean_charge": -0.7, "in_the_perfect_crystal": -0.66}]}}}, "second_code": {"method": "Our DFT code repeated the stable states in r²SCAN+rVV10 as single points on VASP's structures and spins, with its own PAW files and its own energies of the elements. It then searched each for a lower electronic state, with the spin free and the atoms held. The structures, the band edges, any change in a larger supercell and any hydrogen-like estimate are taken from the first calculation, so those aren't checked.", "levels_above_valence_band": {"(+4/+3)": {"VASP_eV": 0.44, "dft_eV": 0.47, "difference_as_percent_of_the_gap": 3.6}, "(0/−1)": {"VASP_eV": 0.57, "dft_eV": 0.6, "difference_as_percent_of_the_gap": 3.6}, "(−1/−2)": {"VASP_eV": 0.67, "dft_eV": 0.67, "difference_as_percent_of_the_gap": 0.1}}, "search_by_charge": {"+4": "It found no state more than 0.05 eV lower.", "+3": "It found no state more than 0.05 eV lower.", "0": "It found no state more than 0.05 eV lower.", "−1": "It found no state more than 0.05 eV lower.", "−2": "It found no state more than 0.05 eV lower."}}, "g0w0": {"method": "Our DFT code ran G₀W₀ from r²SCAN, without spin–orbit coupling, on the host's own cell, with a k-mesh of 7×7×3, and on the defect's closed shells, with the supercell's 50 sites and one k-point. A closed shell's quasiparticle gives the level with the atoms held, and our own code corrects that for the cell's size, taking its charge as a point. VASP's energy of the relaxation that follows is added where an electron leaves, and subtracted where one arrives. A level that takes several electrons at once is the mean of its steps. These levels weren't converged in the cell's size or checked against measurements, and a d or f level can depend strongly on the functional from which G₀W₀ starts.", "host's_gap_eV": 0.81, "levels": {"(0/−1)": {"r²SCAN+rVV10's_level_as_percent_of_HSE06's_gap": 70, "G₀W₀'s_level_above_its_valence_band_eV": 0.58, "as_percent_of_its_gap": 72, "steps": [{"from_charge": 0, "to_charge": -1, "G₀W₀'s_level_with_the_atoms_held_eV": 1.13, "change_in_a_larger_supercell_eV": -0.06}]}, "(−1/−2)": {"r²SCAN+rVV10's_level_as_percent_of_HSE06's_gap": 83, "G₀W₀'s_level_above_its_valence_band_eV": 0.62, "as_percent_of_its_gap": 77, "steps": [{"from_charge": -2, "to_charge": -1, "r²SCAN+rVV10's_relaxation_energy_eV": 0.16, "change_in_a_larger_supercell_eV": 0.06}]}}}}, "HSE06": {"method": {"name": "HSE06 supercell at one k-point, with the atoms relaxed from where r²SCAN+rVV10 left them after a search in PBEsol, and corrected for its size, with r²SCAN+rVV10's changes of energy in a larger supercell of 95 atoms at four k-points", "program": "Our DFT code, after the semilocal runs in VASP 6.6.1, with our own scripts for the search, the relaxations and the size correction", "known_error": "As it's run here, against 18 measured levels of s and p elements on a site (13 in Si or Ge), this method was 0.08 eV off on average, or 9% of the gap (36% at worst), and mostly too high, where guessing mid-gap is 32% off. That passed our mark. For impurities of all sorts it missed our pass mark in Ge, since it lacked over a fifth of the levels and it often mistook the change from one guest to another: 30 levels were 24% of the gap off on average, and mostly too high. The tests of the method as it's run here weren't blind: the calculation, and our rules for which values count, were refined after results on those cases had been seen, though nothing was fitted to them."}, "values": {"host_band_gap_eV": 0.84, "stable_charges": null, "transition_levels": [{"charges": "+4/0", "above_valence_band_eV": null, "below_conduction_band_eV": null}, {"charges": "0/-2", "above_valence_band_eV": 0.72, "below_conduction_band_eV": 0.12}]}}, "DD-RSH-CAM": {"method": {"name": "DD-RSH-CAM supercell at one k-point, with the atoms relaxed from where r²SCAN+rVV10 left them after a search in PBEsol, and corrected for its size, with r²SCAN+rVV10's changes of energy in a larger supercell of 95 atoms at four k-points", "program": "Our DFT code, after the semilocal runs in VASP 6.6.1, with our own scripts for the search, the relaxations and the size correction", "known_error": "As it's run here, against 16 measured levels of s and p elements on a site (13 in Si or Ge), this method was 0.10 eV off on average, or 10% of the gap (42% at worst), and mostly too high, where guessing mid-gap is 31% off. That passed our mark. It gave no value for 2 more. For impurities of all sorts it missed our pass mark in Ge, since it lacked over a fifth of the levels and it often mistook the change from one guest to another: 30 levels were 23% of the gap off on average, and mostly too high. The tests of the method as it's run here weren't blind: the calculation, and our rules for which values count, were refined after results on those cases had been seen, though nothing was fitted to them."}, "values": {"host_band_gap_eV": 0.75, "stable_charges": null, "transition_levels": [{"charges": "+4/+3", "above_valence_band_eV": 0.48, "below_conduction_band_eV": 0.27, "doubt": "One of its states may have a widely spread carrier, so it is less sure"}, {"charges": "+3/0", "above_valence_band_eV": null, "below_conduction_band_eV": null}, {"charges": "0/-2", "above_valence_band_eV": 0.63, "below_conduction_band_eV": 0.11}]}}}, "explaining_quantities": {"about": "These are for the first supercell, and the charges that came out stable, except those whose energy is only an estimate. Each functional relaxes from the last one's structure, and stops once it's predicted to gain under 8 meV more (16 in r²SCAN, after its first step), so distances may be a few hundredths of an Å off its own minimum, or still the last one's. One k-point can split bonds that should be equal, by as much as 6% for a soft centre in a narrow gap, and so a splitting of that size doesn't show a real distortion. A guest's move off its site may be false too. Orbitals are Kohn–Sham ones at the supercell's one k-point, which misses the band edges, and count from that functional's own valence-band top with no correction for the cell's charge, so they aren't transition levels. The nearest atoms needn't all be bonded.", "host_band_edges_on_r²SCAN+rVV10's_structure_with_the_mean_potentials_aligned": {"r²SCAN+rVV10": {"valence_band_top_eV": 0.0, "conduction_band_bottom_eV": 0.59}, "HSE06": {"valence_band_top_eV": -0.17, "conduction_band_bottom_eV": 0.64}}, "host_static_permittivity_in_r²SCAN_principal_values": [14.5, 81.7, 81.7], "r²SCAN+rVV10": {"moments_and_shares": "within VASP's atomic spheres", "nearest_atoms_of_the_replaced_atom_Å": {"Bi": [2.84, 2.85, 2.86]}, "by_charge": {"+4": {"is_settled": false, "nearest_atoms_Å": {"Se": [2.45, 2.5, 2.56]}, "guest_off_its_site_Å": 2.04, "the_cell's_moment_μB": 0, "highest_filled_orbital": {"eV": -0.29, "percent_on_the_guest": 0}, "lowest_empty_orbital": {"eV": 0.87, "percent_on_the_guest": 7}}, "+3": {"is_settled": false, "nearest_atoms_Å": {"Se": [2.55, 2.59, 2.61]}, "guest_off_its_site_Å": 1.47, "largest_move_of_a_host_atom_Å": 0.19, "the_cell's_moment_μB": 1, "moment_on_the_guest_μB": 0.05, "highest_filled_orbital": {"eV": 0.43, "percent_on_the_guest": 7}, "lowest_empty_orbital": {"eV": 0.65, "percent_on_the_guest": 7}}, "0": {"is_settled": false, "nearest_atoms_Å": {"Se": [2.56], "Bi": [2.82, 2.9, 3.18]}, "guest_off_its_site_Å": 0.51, "largest_move_of_a_host_atom_Å": 0.7, "the_cell's_moment_μB": 0, "highest_filled_orbital": {"eV": 0.04, "percent_on_the_guest": 17}, "lowest_empty_orbital": {"eV": 0.87, "percent_on_the_guest": 10}}, "-1": {"is_settled": false, "nearest_atoms_Å": {"Bi": [2.82, 2.84, 2.86], "Se": [3.35, 3.37, 3.41]}, "guest_off_its_site_Å": 0.36, "largest_move_of_a_host_atom_Å": 0.29, "the_cell's_moment_μB": 1, "moment_on_the_guest_μB": 0.18, "highest_filled_orbital": {"eV": 0.14, "percent_on_the_guest": 19}, "lowest_empty_orbital": {"eV": 0.53, "percent_on_the_guest": 21}}, "-2": {"is_settled": false, "nearest_atoms_Å": {"Bi": [2.83, 2.84, 2.87], "Se": [3.32, 3.38, 3.39]}, "guest_off_its_site_Å": 0.43, "largest_move_of_a_host_atom_Å": 0.28, "the_cell's_moment_μB": 0, "highest_filled_orbital": {"eV": 0.28, "percent_on_the_guest": 19}, "lowest_empty_orbital": {"eV": 1.15, "percent_on_the_guest": 1}}}}, "HSE06": {"moments_and_shares": "Hirshfeld's and Voronoi's, in our DFT code", "nearest_atoms_of_the_replaced_atom_Å": {"Bi": [2.84, 2.84, 2.85]}, "by_charge": {"+4": {"is_settled": false, "nearest_atoms_Å": {"Se": [2.44, 2.48, 2.55]}, "guest_off_its_site_Å": 2.05, "largest_move_of_a_host_atom_Å": 0.26, "the_cell's_moment_μB": 0, "highest_filled_orbital": {"eV": -0.28, "percent_on_the_guest": 0}, "lowest_empty_orbital": {"eV": 1.32, "percent_on_the_guest": 6}}, "0": {"is_settled": false, "nearest_atoms_Å": {"Se": [2.53], "Bi": [2.83, 2.88]}, "guest_off_its_site_Å": 0.52, "largest_move_of_a_host_atom_Å": 0.76, "the_cell's_moment_μB": 0, "highest_filled_orbital": {"eV": 0.1, "percent_on_the_guest": 22}, "lowest_empty_orbital": {"eV": 1.29, "percent_on_the_guest": 7}}, "-2": {"is_settled": false, "nearest_atoms_Å": {"Bi": [2.83, 2.84, 2.86], "Se": [3.38, 3.41, 3.43]}, "guest_off_its_site_Å": 0.45, "largest_move_of_a_host_atom_Å": 0.27, "the_cell's_moment_μB": 0, "highest_filled_orbital": {"eV": 0.3, "percent_on_the_guest": 21}, "lowest_empty_orbital": {"eV": 1.42, "percent_on_the_guest": 1}}}}, "DD-RSH-CAM": {"moments_and_shares": "Hirshfeld's and Voronoi's, in our DFT code", "nearest_atoms_of_the_replaced_atom_Å": {"Bi": [2.84, 2.84, 2.85]}, "by_charge": {"+4": {"is_settled": false, "nearest_atoms_Å": {"Se": [2.45, 2.49, 2.55]}, "guest_off_its_site_Å": 2.05, "largest_move_of_a_host_atom_Å": 0.25, "the_cell's_moment_μB": 0, "highest_filled_orbital": {"eV": -0.31, "percent_on_the_guest": 0}, "lowest_empty_orbital": {"eV": 1.17, "percent_on_the_guest": 7}}, "+3": {"is_settled": false, "nearest_atoms_Å": {"Se": [2.53, 2.58, 2.61]}, "guest_off_its_site_Å": 1.51, "largest_move_of_a_host_atom_Å": 0.2, "the_cell's_moment_μB": 1, "moment_on_the_guest_μB": 0.08, "highest_filled_orbital": {"eV": 0.53, "percent_on_the_guest": 8}, "lowest_empty_orbital": {"eV": 0.93, "percent_on_the_guest": 8}}, "0": {"is_settled": false, "nearest_atoms_Å": {"Se": [2.55], "Bi": [2.84, 2.9]}, "guest_off_its_site_Å": 0.52, "largest_move_of_a_host_atom_Å": 0.72, "the_cell's_moment_μB": 0, "highest_filled_orbital": {"eV": 0.06, "percent_on_the_guest": 21}, "lowest_empty_orbital": {"eV": 1.14, "percent_on_the_guest": 9}}, "-2": {"is_settled": false, "nearest_atoms_Å": {"Bi": [2.85, 2.86, 2.88], "Se": [3.35, 3.38, 3.4]}, "guest_off_its_site_Å": 0.46, "largest_move_of_a_host_atom_Å": 0.26, "the_cell's_moment_μB": 0, "highest_filled_orbital": {"eV": 0.26, "percent_on_the_guest": 20}, "lowest_empty_orbital": {"eV": 1.33, "percent_on_the_guest": 1}}}}}, "structure": {"host": {"relaxed_in": "r²SCAN+rVV10", "relaxed_by": "our DFT code", "cell": {"a": 4.145, "c": 29.28}, "sites": [["Bi", "6c", 0, 0, 0.3994], ["Se", "3a", 0, 0, 0], ["Se", "6c", 0, 0, 0.2143]], "starting_structure": "a measured one from the Crystallography Open Database"}, "defect_in_r²SCAN+rVV10": {"supercell_vectors_Å": [[-10.362, 3.589, 0.0], [-4.145, -4.786, -9.76], [-6.217, -5.982, 9.76]], "the_16_nearest_atoms_from_the_guest_by_charge_Å": {"+4, not settled": [["Se", -0.41, 0.22, -2.4], ["Se", -2.27, -0.91, 0.53], ["Se", -0.37, 2.47, 0.55], ["Bi", 1.75, 1.51, 2.31], ["Bi", -0.46, -2.34, 2.32], ["Bi", -2.47, 1.45, 2.25], ["Se", -0.41, 0.19, 4.11], ["Se", 3.72, 0.18, -2.17], ["Se", 1.67, -3.4, -2.17], ["Bi", 1.77, 1.4, -3.77], ["Bi", -0.37, -2.37, -3.83], ["Se", 3.72, 2.53, 0.58], ["Se", -0.43, -4.57, 0.57], ["Se", 1.69, 3.79, -2.2], ["Se", -2.44, -3.41, -2.22], ["Bi", -2.67, 1.5, -3.81]], "+3, not settled": [["Se", 1.93, 1.12, -1.23], ["Se", -1.94, 1.17, -1.26], ["Se", -0.03, -2.27, -1.28], ["Bi", -0.03, 2.44, -2.94], ["Bi", 2.06, -1.25, -2.97], ["Bi", -0.02, 2.37, 3.01], ["Bi", -2.13, -1.22, -2.98], ["Bi", -2.15, -1.21, 3.08], ["Bi", 2.17, -1.21, 3.1], ["Se", 2.02, 3.57, 1.47], ["Se", 2.07, -3.55, 1.49], ["Se", 4.11, -0.04, 1.5], ["Se", -2.07, 3.57, 1.45], ["Se", -2.09, -3.58, 1.47], ["Se", -4.14, -0.03, 1.48], ["Se", 0.0, 0.02, -4.84]], "0, not settled": [["Se", 1.52, 0.91, -1.85], ["Bi", 1.93, -1.12, 1.73], ["Bi", -0.05, 2.3, 1.75], ["Bi", -2.25, -1.25, 1.86], ["Se", -0.17, -2.5, -2.3], ["Se", -2.26, 1.19, -2.31], ["Se", 4.11, -0.06, 0.45], ["Se", 1.93, -3.67, 0.46], ["Se", 2.04, 3.62, 0.44], ["Se", -2.21, 3.56, 0.44], ["Se", -4.29, -0.04, 0.46], ["Se", -2.21, -3.7, 0.47], ["Bi", -0.18, 2.29, -3.7], ["Bi", 1.88, -1.29, -3.73], ["Se", 1.98, 1.17, 3.97], ["Se", -2.14, 1.14, 3.93]], "-1, not settled": [["Bi", 2.01, -1.11, 1.64], ["Bi", -2.04, -1.11, 1.63], ["Bi", -0.02, 2.34, 1.65], ["Se", 2.02, 1.2, -2.38], ["Se", -0.03, -2.34, -2.42], ["Se", -2.07, 1.21, -2.42], ["Se", 4.16, 0.03, 0.29], ["Se", 2.06, -3.63, 0.33], ["Se", -2.11, -3.62, 0.32], ["Se", 2.09, 3.65, 0.3], ["Se", -2.13, 3.62, 0.3], ["Se", -4.22, 0.03, 0.3], ["Se", -2.09, 1.22, 3.8], ["Se", 2.06, 1.23, 3.82], ["Se", -0.05, -2.39, 3.85], ["Bi", 2.05, -1.17, -3.96]], "-2, not settled": [["Bi", -1.93, -1.09, 1.76], ["Bi", 1.94, -1.09, 1.77], ["Bi", -0.01, 2.26, 1.76], ["Se", 0.0, -2.36, -2.34], ["Se", -2.1, 1.21, -2.35], ["Se", 2.12, 1.23, -2.34], ["Se", -2.06, -3.61, 0.42], ["Se", 2.07, -3.62, 0.42], ["Se", 4.17, 0.03, 0.39], ["Se", -2.11, 3.6, 0.4], ["Se", -4.18, 0.04, 0.4], ["Se", 2.11, 3.62, 0.4], ["Bi", 2.09, -1.17, -3.89], ["Se", 0.03, -2.38, 3.92], ["Se", -2.06, 1.23, 3.92], ["Bi", -2.08, -1.18, -3.94]]}}}, "notes": {"on all the methods": ["Charges from +4 to −2 were calculated, in a supercell of 50 atoms whose images lie 11.0 Å apart. There, at one mean-value k-point, away from Γ, VASP relaxed 156 defect structures with PBEsol, and then, with r²SCAN+rVV10, the best at each charge that the defect held. A relaxation stops, often at its first step in the second functional, once it is predicted to gain under 4 meV more in the first or 8 meV in the second (16 after its first step), and that gain is counted. One that runs out of steps may have up to 50 meV left. The size correction (after Kumagai and Oba) uses a static permittivity of 15 to 82 by axis. Of the structures in PBEsol, 68 began from random distortions on the reported site, at charges of +4, +3, +2, +1, 0, −1 and −2, and two of these came to no usable end. Where PBEsol left other forms near the best there, the lowest few were relaxed in r²SCAN+rVV10 too. Last, 13 in PBEsol began from the best structure of a nearby charge, which led to a lower state at a charge of +1. That stage, with its finds carried to nearby charges, lowered the first supercell's own state by 0.16 eV at +3 and 0.05 eV at +1. Since the first supercell's size can decide between close structures, four more of them, at charges of +4, +3 and 0, were relaxed in r²SCAN+rVV10 in a larger one too. No clearly lower state came of that. Each of two sites of Se had its own search through the charges. The numbers here are for the site Se2, on which the defect costs least in r²SCAN+rVV10, to within 0.05 eV, at a charge of 0.", "The levels on the other site are only for information, and are from r²SCAN+rVV10's energies in the first supercell, counted from HSE06's valence-band top. On Se1 it costs 0.77 eV more in mid-gap, and has (+4/+2) at 0.40 eV; (+2/−2) at 0.48 eV.", "No charge more positive than +4 was calculated, though it may reach one, so a level may be missing, and the formation energy too high.", "At a charge of +4 it has moved so far that it is really an interstitial beside a vacancy.", "Only the nearest neighbours are listed, so longer bonds may be left out.", "An element's sites are numbered in the order in which the structure lists them.", "Every value leaves out spin–orbit coupling, which in r²SCAN+rVV10 narrows the host's gap by 0.55 eV (91%).", "The host was relaxed with its symmetry kept. On a coarser k-mesh that both codes took, VASP's gap with the supercell's PAW files differs from our DFT code's in HSE06 by +0.001 eV (+0.1%), and in DD-RSH-CAM by +0.022 eV (+3.0%).", "DD-RSH-CAM's share of exact exchange comes from the electronic permittivity in r²SCAN, and wasn't made self-consistent. Fitted to the screening in the random-phase approximation on r²SCAN's bands, its inverse range is 1.19 Å⁻¹.", "Spin–orbit coupling closes the host's gap in r²SCAN, or nearly does, and may invert its bands, so that gap's change may understate how far the edges move.", "The search can still miss a lower structure. In 91 settled defects of a random sample, twelve further random starting structures at each charge that they held lowered the least energy at some Fermi level by over 0.1 eV in 11, in r²SCAN's first supercell. The median of those falls was 0.4 eV (17% of the gap), and the largest 1.9 eV. Counting unstable charges too, 27 of 424 states fell by over 0.1 eV. This record's values include no such further random structures.", "At a charge of +3 and +1, the search's last stage replaced its earlier state, for a gain of under 0.5 eV. That earlier state could still be the lower in a larger supercell or a hybrid.", "To scale any error here, 0.1 eV is 12% of this crystal's gap in HSE06. The tests and other runs of ours that the methods' notes cite mostly used earlier builds of the programs."], "on r²SCAN+rVV10": ["Aligned by the mean electrostatic potential, HSE06's valence-band top lies 0.17 eV below r²SCAN+rVV10's, and its conduction-band bottom 0.05 eV above r²SCAN+rVV10's, whose gap is 0.59 eV with the supercell's settings. Unless it is said below, a deep level stays put while those edges move, so its depth changes by that edge's shift.", "With r²SCAN+rVV10, VASP also relaxed the states that are stable or nearly so in a larger supercell, of 95 atoms whose images lie 14.3 Å apart, and corrected them likewise. That changed their energies by +0.50 eV at +4, +0.22 eV at +3, +0.28 eV at +2, +0.37 eV at +1, +0.07 eV at 0, +0.01 eV at −1 and +0.06 eV at −2. In that cell they and the perfect crystal were last relaxed with four k-points in place of one, which by itself changed their energies by up to 0.19 eV. The results include those changes, while the structures and the relaxation that follows a capture are the first cell's. Any other charge takes the change of the nearest one that was repeated. Counting from the valence-band top, the first cell alone gave (+4/0) at 0.57 eV; (0/−2) at 0.62 eV. Not all of that is settled. A still larger cell might move (+4/+3) and the formation energy by up to as much again, either way.", "At a charge of −2, it has 3 Bi at 2.83 to 2.87 Å and 3 Se at 3.32 to 3.39 Å, where Se had 3 Bi at 2.85 Å, and lies 0.4 Å off the site. At a charge of −1, with one unpaired electron and 40% of the atoms' spin on one Ge and one Bi, it has 3 Bi at 2.82 to 2.86 Å and 3 Se at 3.35 to 3.41 Å, where Se had 3 Bi at 2.85 Å, and lies 0.4 Å off the site. At a charge of 0, it has 1 Se at 2.56 Å and 2 Bi at 2.82 to 2.90 Å, where Se had 3 Bi at 2.85 Å (of which 1 Bi is now 3.18 Å away), and lies 0.5 Å off the site, and one Se atom has moved 0.7 Å towards the defect's site. At a charge of +3, with one unpaired electron, it has 3 Se at 2.55 to 2.61 Å, where Se had 3 Bi at 2.85 Å (of which 3 Bi are now 3.84 to 3.97 Å away), and lies 1.5 Å off the site. At a charge of +4, it has 3 Se at 2.45 to 2.56 Å, where Se had 3 Bi at 2.85 Å (of which 3 Bi are now 3.27 to 4.99 Å away), and lies 2.0 Å off the site.", "At a charge of +2 it or the atoms near it can rearrange, but the best such structure that was found misses being stable by 0.24 eV where it comes nearest: it has 5 Se at 2.64 to 2.79 Å and 1 Bi at 3.17 Å, where Se had 3 Bi at 2.85 Å (of which 2 Bi are now 4.97 to 5.10 Å away), and lies 2.8 Å off the site.", "At a charge of +3 the defect can capture a hole from the valence-band top, which frees 0.44 eV. The atoms then rearrange, by 20.4 amu^½ Å in mass-weighted distance, and give 0.28 eV to phonons, so the emission peaks at 0.16 eV. Of that relaxation, 0.17 eV is the correction for the cell's size, mostly for the ions' polarisation beyond it. The motion and its forces are only those within the cell. An atom moves by 1.5 Å or more, even to the nearest copy of the final structure. Any error in HSE06's gap passes into these energies. One pair of parabolas doesn't describe so long a move, so the phonons' energy, the Huang–Rhys factor and the barrier can't be trusted. By these energies so much of what the capture frees goes to phonons that it would hardly give light, so its peak and width are only for information. In our tests of an earlier version of this method in GaN, emission peaks were 0.15 to 0.9 eV too low, or 4 to 26% of its gap.", "That near the conduction-band bottom, and at so high a charge, (−1/−2) may not lie in the gap at all, given the error of the correction for the cell's size.", "The closed shell at a charge of +2 came out unstable beside a stable open one, from whose structure it may not have been started. So a lower form or spin of it may have been missed, and its energy and levels aren't settled. That charge may be the lowest in mid-gap, so the energy there isn't settled.", "These numbers aren't settled, and are only for information. The charges that came out stable are +4, +3, 0, −1 and −2. With the Fermi level at the valence-band top, the formation energy came out at 0.83 eV at a charge of +2. Counted from the valence-band top, the runs put the level (+3/0) at 0.46 eV. In mid-gap the formation energy came out at 1.31 eV.", "With the Fermi level less than 0.08 eV above the valence-band top its energy is below zero, so it would form until it had pushed the Fermi level back.", "The charge −1 is stable by only 0.05 eV, which is within this method's error, so it may not be stable at all.", "The chemical potentials rest on energies at 0 K in r²SCAN+rVV10, by our DFT code, of the elements, the host and any competing phases, each relaxed within its symmetry and searched for lower magnetic states in small cells. Those phases were picked from lists of known and predicted crystals by earlier calculations and learned potentials' estimates, so one may have been missed. Unmeasured cells that seem to be only the host with a little of the guest weren't counted."], "on HSE06": ["Our DFT code then relaxed the perfect cell and eight of the defect's structures in HSE06, on the same lattice but without dispersion forces. The perfect cell's atoms moved by up to 0.03 Å, which gained 0.04 eV, and the defect's structures were given the same moves beforehand. The valence-band top and the gap of 0.84 eV are HSE06's by our DFT code for the crystal's own cell, whose atoms were relaxed likewise, but on a k-mesh and with its symmetry kept. That widened the gap by 0.03 eV.", "The study in r²SCAN has these doubts. The closed shell at a charge of +2 came out unstable beside a stable open one, from whose structure it may not have been started. So a lower form or spin of it may have been missed, and its energy and levels aren't settled. That charge may be the lowest in mid-gap, so the energy there isn't settled. The hybrid started only from its structures, so a level beside a charge of +2 isn't settled here either.", "At each structure's end our DFT code searched for a lower electronic state, with the net spin free. The atoms were held in that search, so it can miss a state that is lower only once they have moved. For the states that count it found none more than 0.03 eV lower.", "With r²SCAN+rVV10, VASP also relaxed the states that are stable or nearly so in a larger supercell, of 95 atoms whose images lie 14.3 Å apart, and corrected them likewise. That changed their energies by +0.50 eV at +4, +0.22 eV at +3, +0.28 eV at +2, +0.37 eV at +1, +0.07 eV at 0, +0.01 eV at −1 and +0.06 eV at −2. In that cell they and the perfect crystal were last relaxed with four k-points in place of one, which by itself changed their energies by up to 0.19 eV. HSE06 wasn't run in that cell, and its energies at those charges are given the same changes. A still larger cell might move a level by up to as much again, either way. Any other charge takes the change of the nearest one that was repeated.", "As the Fermi level rises through the gap, the defect's charge seems to go from +4 to 0, then −2. (+4/0) isn't settled, and came out 0.58 eV above the valence-band top and 0.26 eV below the conduction-band bottom. It takes more than one electron at once (negative U), and there the charge +3 lies 0.07 eV higher, +2 lies 0.23 eV higher and +1 lies 0.47 eV higher. (0/−2) lies 0.72 eV above the valence-band top and 0.12 eV below the conduction-band bottom. It takes more than one electron at once, but there the charge −1 lies 0.05 eV higher, so near that a negative U isn't shown.", "Counting from the valence-band top, the study from r²SCAN+rVV10's energies, in HSE06's gap of 0.81 eV on r²SCAN's structure, has (+4/+3) at 0.44 eV; (+3/0) at 0.46 eV; (0/−1) at 0.57 eV; (−1/−2) at 0.67 eV. Not all of that study's levels are settled.", "At a charge of −2, it has 3 Bi at 2.83 to 2.86 Å and 3 Se at 3.38 to 3.43 Å, where Se had 3 Bi at 2.84 Å, and lies 0.5 Å off the site. At a charge of 0, it has 1 Se at 2.53 Å and 2 Bi at 2.83 to 2.88 Å, where Se had 3 Bi at 2.84 Å (of which 1 Bi is now 3.20 Å away), and lies 0.5 Å off the site, and one Se atom has moved 0.8 Å towards the defect's site. At a charge of +4, it has 3 Se at 2.44 to 2.55 Å, where Se had 3 Bi at 2.84 Å (of which 3 Bi are now 3.28 to 5.03 Å away), and lies 2.1 Å off the site.", "At a charge of +2 it can rearrange, but the best such structure that was found misses being stable by 0.23 eV where it comes nearest: it has 5 Se at 2.63 to 2.78 Å and 1 Bi at 3.19 Å, where Se had 3 Bi at 2.84 Å (of which 2 Bi are now 5.01 to 5.17 Å away), and lies 2.8 Å off the site.", "The defect's own relaxation in HSE06 gained 0.04 eV at +4, 0.07 eV at +3, 0.04 eV at +2, 0.04 eV at +1, 0.03 eV at 0, 0.01 eV at −1 and 0.01 eV at −2.", "The following capture's numbers are only for information, and aren't settled, since one of its two states isn't counted as stable. At a charge of +3 the defect can capture a hole from the valence-band top, which frees 0.65 eV. The atoms then rearrange, by 20.6 amu^½ Å in mass-weighted distance, and give 0.41 eV to phonons, so the emission peaks at 0.24 eV. Of that relaxation, 0.20 eV is the correction for the cell's size, mostly for the ions' polarisation beyond it. The motion and its forces are only those within the cell. An atom moves by 1.5 Å or more, even to the nearest copy of the final structure. By the forces that set off that motion, the phonons' mean energy is 14 meV, and so the Huang–Rhys factor is 30. That makes the band 0.18 eV wide at half its height in the cold, and 0.35 eV at 300 K. The two states' parabolas cross 0.04 eV up, which is the classical barrier to capture without light. Any error in HSE06's gap passes into these energies. This capture is at the level (+4/+3), 0.65 eV above the valence-band top and 0.19 eV below the conduction-band bottom. That isn't among the levels above, since the state at a charge of +3 misses being stable by 0.07 eV where it comes nearest. In that state, with one unpaired electron, it has 3 Se at 2.51 to 2.63 Å, where Se had 3 Bi at 2.84 Å (of which 3 Bi are now 3.82 to 4.03 Å away), and lies 1.5 Å off the site.", "That near the conduction-band bottom, and at so high a charge, (0/−2) may not lie in the gap at all, given the error of the correction for the cell's size."], "on DD-RSH-CAM": ["Our DFT code then relaxed the perfect cell and eight of the defect's structures in DD-RSH-CAM, on the same lattice but without dispersion forces. The perfect cell's atoms moved by up to 0.01 Å, which gained 0.01 eV, and the defect's structures were given the same moves beforehand. The valence-band top and the gap of 0.75 eV are DD-RSH-CAM's by our DFT code for the crystal's own cell, whose atoms were relaxed likewise, but on a k-mesh and with its symmetry kept. That widened the gap by 0.02 eV. DD-RSH-CAM's share of exact exchange falls from 100% at short range to 6% at long range, which is the inverse of the crystal's electronic permittivity, and is half way between at 0.4 Å.", "The study in r²SCAN has these doubts. The closed shell at a charge of +2 came out unstable beside a stable open one, from whose structure it may not have been started. So a lower form or spin of it may have been missed, and its energy and levels aren't settled. That charge may be the lowest in mid-gap, so the energy there isn't settled. The hybrid started only from its structures, so a level beside a charge of +2 isn't settled here either.", "A carrier is widely spread in the hybrid. Such an electron's level is less sure.", "At each structure's end our DFT code searched for a lower electronic state, with the net spin free. The atoms were held in that search, so it can miss a state that is lower only once they have moved. For the states that count it found none more than 0.03 eV lower.", "With r²SCAN+rVV10, VASP also relaxed the states that are stable or nearly so in a larger supercell, of 95 atoms whose images lie 14.3 Å apart, and corrected them likewise. That changed their energies by +0.50 eV at +4, +0.22 eV at +3, +0.28 eV at +2, +0.37 eV at +1, +0.07 eV at 0, +0.01 eV at −1 and +0.06 eV at −2. In that cell they and the perfect crystal were last relaxed with four k-points in place of one, which by itself changed their energies by up to 0.19 eV. DD-RSH-CAM wasn't run in that cell, and its energies at those charges are given the same changes. A still larger cell might move a level by up to as much again, either way. Any other charge takes the change of the nearest one that was repeated.", "As the Fermi level rises through the gap, the defect's charge seems to go from +4 to +3, then 0, then −2. (+4/+3) lies 0.48 eV above the valence-band top and 0.27 eV below the conduction-band bottom. (+3/0) isn't settled, and came out 0.48 eV above the valence-band top and 0.26 eV below the conduction-band bottom. It takes more than one electron at once (negative U), and there the charge +2 lies 0.15 eV higher and +1 lies 0.41 eV higher by a hydrogen-like estimate. (0/−2) lies 0.63 eV above the valence-band top and 0.11 eV below the conduction-band bottom. It takes more than one electron at once, but there the charge −1 lies 0.04 eV higher, so near that a negative U isn't shown.", "Counting from the valence-band top, the study from r²SCAN+rVV10's energies, in HSE06's gap of 0.8 eV, has (+4/+3) at 0.44 eV; (+3/0) at 0.46 eV; (0/−1) at 0.57 eV; (−1/−2) at 0.67 eV. That puts (+4/+3) 0.37 eV, (+3/0) 0.34 eV, (0/−1) 0.24 eV and (−1/−2) 0.14 eV below HSE06's conduction-band bottom. Not all of that study's levels are settled.", "At a charge of −2, it has 3 Bi at 2.85 to 2.88 Å and 3 Se at 3.35 to 3.40 Å, where Se had 3 Bi at 2.85 Å, and lies 0.5 Å off the site. At a charge of 0, it has 1 Se at 2.55 Å and 2 Bi at 2.84 to 2.90 Å, where Se had 3 Bi at 2.85 Å (of which 1 Bi is now 3.19 Å away), and lies 0.5 Å off the site, and one Se atom has moved 0.7 Å towards the defect's site. At a charge of +3, with one unpaired electron, it has 3 Se at 2.53 to 2.61 Å, where Se had 3 Bi at 2.85 Å (of which 3 Bi are now 3.86 to 4.03 Å away), and lies 1.5 Å off the site. At a charge of +4, it has 3 Se at 2.45 to 2.55 Å, where Se had 3 Bi at 2.85 Å (of which 3 Bi are now 3.27 to 5.03 Å away), and lies 2.0 Å off the site.", "At a charge of +2 it can rearrange, but the best such structure that was found misses being stable by 0.15 eV where it comes nearest: it has 5 Se at 2.63 to 2.78 Å and 1 Bi at 3.19 Å, where Se had 3 Bi at 2.85 Å (of which 2 Bi are now 4.99 to 5.14 Å away), and lies 2.8 Å off the site.", "The defect's own relaxation in DD-RSH-CAM gained 0.02 eV at +4, 0.04 eV at +3, 0.02 eV at +2, 0.02 eV at +1, 0.02 eV at 0, 0.01 eV at −1 and 0.01 eV at −2. At a charge of +3 a carrier has a wide orbital, which in so small a cell gains up to 0.11 eV too much by exchange with itself, so it may be bound that much less.", "The following capture's numbers are only for information, and aren't settled, since a carrier has a wide orbital, which so small a cell confines. At a charge of +3 the defect can capture a hole from the valence-band top, which frees 0.48 eV. The atoms then rearrange, by 20.5 amu^½ Å in mass-weighted distance, and give 0.30 eV to phonons, so the emission peaks at 0.18 eV. Of that relaxation, 0.17 eV is the correction for the cell's size, mostly for the ions' polarisation beyond it. The motion and its forces are only those within the cell. An atom moves by 1.5 Å or more, even to the nearest copy of the final structure. By the forces that set off that motion, the phonons' mean energy is 15 meV, and so the Huang–Rhys factor is 19. That makes the band 0.16 eV wide at half its height in the cold, and 0.30 eV at 300 K. The two states' parabolas cross 0.03 eV up, which is the classical barrier to capture without light. Any error in DD-RSH-CAM's gap passes into these energies.", "That near the conduction-band bottom, and at so high a charge, (0/−2) may not lie in the gap at all, given the error of the correction for the cell's size."]}, "run_times": ["HSE06 single point, with a search for lower states, in our DFT code, 2 runs (50 atoms): 109 to 181 s each on 8 vCPUs (AMD EPYC).", "HSE06 relaxation, with a search for lower states, in our DFT code, 9 runs (50 atoms): 203 to 2,108 s each on 8 vCPUs (AMD EPYC, Intel Xeon).", "HSE06 band edges of the host in our DFT code (5 atoms): 5 s on 16 vCPUs (AMD EPYC).", "HSE06 relaxation of the host's own cell in our DFT code (5 atoms): 45 s on 8 vCPUs (Intel Xeon).", "HSE06 band edges of the host in our DFT code (5 atoms): 14 s on 8 vCPUs (AMD EPYC).", "DD-RSH-CAM single point, with a search for lower states, in our DFT code, 2 runs (50 atoms): 151 to 342 s each on 8 vCPUs (AMD EPYC).", "DD-RSH-CAM relaxation, with a search for lower states, in our DFT code, 9 runs (50 atoms): 187 to 1,938 s each on 8 vCPUs (AMD EPYC, Intel Xeon).", "DD-RSH-CAM band edges of the host in our DFT code, 2 runs (5 atoms): 8 to 17 s each on 16 vCPUs (AMD EPYC, Intel Xeon).", "DD-RSH-CAM relaxation of the host's own cell in our DFT code (5 atoms): 32 s on 8 vCPUs (AMD EPYC).", "HSE06 single point of a reference in our DFT code, 2 runs (2 to 3 atoms): 16 to 17 s each on 8 vCPUs (AMD EPYC).", "r²SCAN+rVV10 single point, with a search for lower states, in our DFT code, 6 runs (50 atoms): 48 to 210 s each on 8 vCPUs (AMD EPYC, Intel Xeon).", "r²SCAN+rVV10 single point of a reference in our DFT code, 2 runs (2 to 3 atoms): 3 s each on 8 vCPUs (AMD EPYC).", "G₀W₀ of the host in our DFT code (5 atoms): 35 s on 16 vCPUs (AMD EPYC).", "G₀W₀ of a doped supercell in our DFT code, 2 runs (50 atoms): 77 to 123 s each on 16 vCPUs (AMD EPYC)."]}